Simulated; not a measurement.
{"molecule": "WFCl5", "what": "The cross section and rate for the ionisation of pentachlorofluorotungsten by electrons, with its polarisability, in the gas", "formula": "Cl5FW", "about": "Each species is calculated as one molecule in vacuum, in its lowest form found. Molecules are chosen to fill series, and some have never been made.", "series": ["The ions of WCl5X, in the gas", "The ions of WF₆₋ₙClₙ, in the gas", "The ions of WFClₙ, in the gas"], "method": {"structure": "The lowest form found of the neutral, a singlet, from starts that the learned potential OrbMol-v2 proposed. It was relaxed in ωB97X-D3(BJ), in PySCF.", "cross_section": "The binary-encounter-Bethe (BEB) model of Kim and Rudd (Phys. Rev. A 50, 3954), a formula with no fitted constant, on the binding and kinetic energies of Hartree–Fock orbitals from PySCF 2.15.1. Those are in def2-TZVP. The level with the largest share (76%) of the orbital that ωB97X-D3(BJ)'s ion lacks is moved to ωB97M-V's vertical ionisation energy, as is any that lies above that, and the others keep Hartree–Fock's energies, which are often too deep. The rates depend strongly on those levels, so they're rougher than the peak. It's the total over all the ions that a collision gives, but leaves out excitation followed by autoionisation. Orbitals of like energies are listed together. Atoms beyond Ne have that basis uncontracted, and SBKJC core potentials, after Huo and Kim (Chem. Phys. Lett. 319, 576). Ionisation from those cores is left out.", "on_G₀W₀'s_levels": "The same sum, on ωB97X-D3(BJ)'s orbitals in that basis, with their binding energies from PySCF's G₀W₀ (density-fitted, by analytic continuation), and with no level moved. Each estimates a band of the photoelectron spectrum, without spin–orbit coupling, though beyond about 20 eV a real band often breaks up into satellites. Levels that DFT puts deeper than 40 eV only keep DFT's energies, and are marked so. A level's make-up is Löwdin's, in the free atoms' orbitals.", "dipole_and_polarisability": "ωB97M-V without its VV10 term, in PySCF, with all electrons in x2c-TZVPPall and diffuse functions. The polarisability is the electronic part alone, from the dipole in small static fields."}, "checks_against_measurements": ["On 1 measured peak cross section of a transition metal's compound, BEB on Hartree–Fock's levels is off by 0.30 Å² (2.0%), but that is too few to judge. BEB on G₀W₀'s levels is off by 9.7%.", "The rates, and the cross sections away from the peak, aren't checked.", "On 23 measured first photoelectron bands of transition metals' compounds (mostly closed shells), G₀W₀ is off by a mean of 0.25 eV (2.6%) and at most 0.7 eV, which passes the limit of 5% that was set beforehand. Their deeper levels aren't checked.", "On 16 measured polarisabilities (of hydrides, halides, three metallocenes and OsO4), ωB97M-V is off by a mean of 0.31 Å³ (3.6%), which passes the limit of 6% that was set beforehand, as do its trends. It had no case like this one, so this counts as unchecked."], "vertical_ionisation_energy_eV": {"ωB97M-V": 11.38, "PBE0-D3(BJ)": 10.93, "r²SCAN-D4": 10.65, "B2GP-PLYP-D3(BJ)": 11.24, "CCSD(T)": 11.19}, "Hartree–Fock_orbitals_[binding_eV,kinetic_eV,electrons]": [[12.4, 26.4, 2, "moved to the ionisation energy"], [12.7, 26.4, 4], [13.2, 25.2, 6], [13.7, 26.3, 2], [14.4, 30.6, 4], [15.6, 25.3, 4], [15.8, 32.6, 2], [16.3, 22.2, 2], [17.4, 24.5, 2], [17.5, 30.0, 2], [19.4, 72.2, 4], [20.5, 74.4, 2], [30.4, 16.3, 8], [31.3, 14.3, 2], [43.6, 106.0, 2], [60.7, 50.7, 6], [101.5, 37.2, 2], [716.5, 1013.4, 2]], "BEB_cross_section_Å²": {"12 eV": 0.0655, "15 eV": 1.34, "20 eV": 5.47, "30 eV": 11.8, "50 eV": 17.2, "70 eV": 18.5, "100 eV": 18.2, "200 eV": 14.7, "500 eV": 8.69, "1000 eV": 5.28}, "its_peak": {"eV": 78, "Å²": 18.6}, "BEB_rate_coefficient_for_Maxwellian_electrons_m³_per_s": {"kT = 2 eV": {"value": 1.9e-16, "with_the_methods'_highest_and_lowest_ionisation_energies": [1.9e-16, 2.2e-16]}, "kT = 3 eV": {"value": 2.2e-15, "with_the_methods'_highest_and_lowest_ionisation_energies": [2.2e-15, 2.4e-15]}, "kT = 5 eV": {"value": 1.8e-14, "with_the_methods'_highest_and_lowest_ionisation_energies": [1.8e-14, 1.9e-14]}, "kT = 10 eV": {"value": 1.1e-13, "with_the_methods'_highest_and_lowest_ionisation_energies": [1.1e-13, 1.2e-13]}}, "on_G₀W₀'s_levels": {"G₀W₀_levels_[binding_eV,kinetic_eV,electrons,make-up]": [[11.3, 26.8, 2, "100% Cl 3p"], [11.6, 27.2, 4, "98% Cl 3p"], [12.0, 25.5, 6, "99% Cl 3p"], [12.4, 28.0, 2, "93% Cl 3p"], [13.0, 36.6, 4, "80% Cl 3p"], [14.0, 29.4, 4, "80% Cl 3p"], [14.2, 36.0, 2, "77% Cl 3p"], [14.6, 23.5, 2, "64% Cl 3p, 35% W 5d"], [15.4, 30.5, 2, "58% Cl 3p, 32% W 5d"], [15.5, 24.7, 2, "74% Cl 3p"], [16.3, 63.0, 4, "64% F 2p, 23% W 5d"], [17.4, 71.8, 2, "66% F 2p"], [25.4, 16.4, 8, "92% Cl 3s"], [26.1, 14.4, 2, "78% Cl 3s"], [36.6, 107.2, 2, "89% F 2s"], [54.2, 50.5, 6, "98% W 5p", "DFT's"], [90.2, 37.6, 2, "98% W 5s", "DFT's"], [674.8, 1012.9, 2, "100% F 1s", "DFT's"]], "BEB_cross_section_Å²": {"12 eV": 0.15, "15 eV": 2.62, "20 eV": 7.97, "30 eV": 15.2, "50 eV": 21.1, "70 eV": 22.3, "100 eV": 21.6, "200 eV": 17.1, "500 eV": 9.99, "1000 eV": 6.04}, "its_peak": {"eV": 74, "Å²": 22.3}, "BEB_rate_coefficient_for_Maxwellian_electrons_m³_per_s": {"kT = 2 eV": 3.4e-16, "kT = 3 eV": 3.6e-15, "kT = 5 eV": 2.7e-14, "kT = 10 eV": 1.5e-13}, "agreement": "Its first level, at 11.29 eV, is 1% below ωB97M-V's vertical ionisation energy. Its peak is 20% above that on Hartree–Fock's levels, and its rate at kT = 3 eV is 63% above theirs."}, "in_ωB97M-V": {"dipole_moment_D": 0.74, "mean_polarisability_Å³": 18.9}, "atoms_in_ωB97X-D3(BJ)_Å": "W 0.000 0.000 0.000; F -0.532 -0.146 1.766; Cl 0.647 0.177 -2.158; Cl 0.345 -2.247 -0.026; Cl 2.133 0.315 0.721; Cl -2.163 -0.324 -0.621; Cl -0.377 2.239 0.125", "run_times": ["ωB97X-D3(BJ) relaxations of a neutral species, with its vibrations, and its single points in four functionals and with spin–orbit coupling, and its ions at that structure, its Hartree–Fock orbitals and its dipole in small fields, in PySCF (7 atoms): 1,750 s on 8 vCPUs (AMD EPYC).", "ωB97X-D3(BJ) single points of a neutral and its cation, with the neutral's Hartree–Fock orbitals and G0W0 levels, in PySCF (7 atoms): 123 s on 8 vCPUs (Intel Xeon)."]}